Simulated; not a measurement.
{"formula": "AlCrTe4", "space_group": "P2/m", "property": "electric field gradients and quadrupole couplings", "method": {"name": "r²SCAN+rVV10", "program": "dft", "known_error": "In our tests on 74 crystals, none a known magnet or with a U, 83 quadrupole couplings lay typically 10% from the measured ones, but small ones can be far off, and in four salts with nearly degenerate d orbitals Fe's Mössbauer splittings were mostly 1.6 to 3 times too large."}, "notes": ["The gradients are for atoms at rest. Vzz is the tensor's principal value of largest size. A coupling is the size of eQVzz/h, for the isotope's tabulated quadrupole moment Q (Stone, IAEA, INDC(NDS)-0833, 2021). A site's number counts its element's sites in the structure's order.", "Spin–orbit coupling is left out, which can move the gradients at and beside Te. In our tests it moved some heavy elements' by next to nothing, and Bi's in Bi₂Se₃ by over half.", "The gradients are those of the magnetic state, whose order, uneven filling of the orbitals or slight distortion can give a site a gradient or an asymmetry that the structure's symmetry forbids. Where it makes a site's atoms differ, the largest is given. An NQR line leaves out the hyperfine field of that order, which would split it.", "The remaining notes are on the crystal's structure and ground state.", "r²SCAN+rVV10 can give a metal moments that are too large, or that the real one lacks, and can choose the wrong order."], "caution": "Some of these results are doubtful; see the notes after them.", "structure": {"cell": {"a": 6.608, "b": 3.807, "c": 6.874, "beta": 109.87}, "sites": [["Al", "1a", 0, 0, 0], ["Cr", "1f", 0, 0.5, 0.5], ["Te", "2m", 0.2474, 0, 0.748], ["Te", "2n", 0.2552, 0.5, 0.2666]], "relaxed_in": "r²SCAN+rVV10", "starting_structure": "a calculated one from the Alexandria database"}, "values": {"sites": {"Al": {"Vzz_1e21_V_per_m2": 0.36, "asymmetry": 0.67, "Vzz_axis": "along b", "isotope": "27Al", "quadrupole_coupling_size_MHz": 1.28, "highest_NQR_line_MHz": 0.357}, "Cr": {"Vzz_1e21_V_per_m2": -0.9, "asymmetry": 0.8, "isotope": "53Cr", "quadrupole_coupling_size_MHz": 3.26, "highest_NQR_line_MHz": 1.8}, "Te1": {"Vzz_1e21_V_per_m2": -7.26, "asymmetry": 0.33}, "Te2": {"Vzz_1e21_V_per_m2": 9.09, "asymmetry": 0.96}}}, "ground_state": {"method": "r²SCAN+rVV10", "program": "dft", "energy_above_hull_meV_per_atom": 106, "magnetic_order": "antiferromagnetic"}, "notes_on_the_results": {"notes": ["By Löwdin's projections, Al's p orbital along the axis of Vzz holds 0.65 electrons, and the two across it 0.67 each on average. These counts move charge from anions to cations, so they compare only between sites with like neighbours, and to about 0.03 electron. In our tests an imbalance of under 0.2 electron followed the gradient poorly.", "At Cr, Te1 and Te2, a coarser mesh of k-points may change the gradient by up to a quarter, or by 0.04 × 10²¹ V/m² where it is small.", "Where the asymmetry is near 1, Vzz's sign and axis say little.", "The remaining notes are on the crystal's structure and ground state.", "Started from a learned potential's guess instead, DFT relaxes the crystal into another form, with space group P2/m and 27.56 Å³ per atom, which is 14 meV per atom lower, and which the energy above the hull doesn't count."]}, "run_times": {"this_property": ["r²SCAN+rVV10 single point with electric field gradients, 2 runs (12 atoms, spin-polarised): 32 s (280 k-points) and 55 s (588 k-points) on 16 vCPUs (AMD EPYC).", "r²SCAN+rVV10 single point (12 atoms, 270 k-points, spin-polarised): 31 s on 16 vCPUs (AMD EPYC).", "Together these used 31 vCPU-minutes."]}}